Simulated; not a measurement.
{"property": "adsorption energy", "adsorbate": "TiCl4", "adsorbate_name": "titanium tetrachloride", "adsorbate_formula": "Cl4Ti", "surface": "bare hexagonal La₂O₃(0001)", "series": ["Adsorption of the compounds MCl4 on bare hexagonal La₂O₃(0001), changing the central atom M", "Adsorption of TiCl4 on bare oxides, changing the oxide", "Adsorption of TiCl4 on hexagonal La₂O₃(0001), changing how the surface is ended"], "definition": "The energy of the slab with one adsorbate, less those of the relaxed clean slab and the free adsorbate, so that a negative one means binding. It has no zero-point, thermal or spin–orbit term.", "method": "Plane-wave PAW DFT, with a dipole correction and Gaussian smearing of 0.01 eV, extrapolated to none. r²SCAN+rVV10 relaxed the slabs at a cutoff of 570 eV with the Γ point. rev-vdW-DF2, RPBE-D3, HSE06-D3 and ωB97M-V are self-consistent single points on those structures, at 510 eV (570 for ωB97M-V). D3 is the dftd3 library's, with zero damping for RPBE and Becke–Johnson damping for HSE06. The free adsorbate is in a box, at Γ. The DFT code's cutoffs are the middle of a smooth edge, and its single points have its search for lower electronic states. The slab's runs have no spin, and that with the adsorbate was tested for a magnetic state.", "slab": "The slab was cut from the bulk crystal, with 2 layers of five planes, of which the lowest is held. Its back is bare and relaxed. Its cell has 54 O and 36 La, and one adsorbate on one side, which is 0.83 per nm².", "search": "The learned potential PET-MAD with D3 and another learned potential proposed poses from 208 starts and 48 further moves. DFT took a few steps in 10 trials, and went on to relax 4. The search was for the whole molecule, and didn't look for its reactions, whose products may lie much lower. Starts were put in contact, so a barrier may lie between the gas and a structure here.", "known_errors": "Against 25 measured energies of small molecules on bare MgO, TiO₂ and ZnO, r²SCAN+rVV10 passed our check. It missed them by 0.12 eV on average (20% of their mean), always binding too strongly, and changes between like cases by 0.08 eV (23%). The other methods' errors in the energies were 9% in rev-vdW-DF2, 17% in RPBE-D3, 24% in HSE06-D3 and 19% in ωB97M-V. None of those adsorbates had Cl or Ti, so this case counts as unchecked. In 76 adsorptions of molecules on silicon and, less often, its oxide and nitride, mostly weak ones, the mean differences from our values corrected to CCSD(T) were 8% (0.05 eV) for r²SCAN+rVV10, 10% for rev-vdW-DF2, 12% for ωB97M-V, 15% for RPBE-D3 and 17% for HSE06-D3. In 70 random cases, two searches that were at least as thorough as this one differed by over 0.05 eV in five (by up to 1.2 eV, or about 50%), and in a sixth only one of them found a minimum with the molecule whole. So a lower structure is missed in a few per cent or more. In 25 cases, 1.3 to 2 times the area moved the energy by 0.02 eV on average (1%), and 0.19 at most. In 27 cases on nine crystalline faces, a slab half as thick again moved it by 0.01 eV on average (1%) and 0.08 at most, but on rutile TiO₂(110) the thickness moved it by up to 0.3 eV (12%).", "adsorption_energy_eV": {"r²SCAN+rVV10": -2.82, "rev-vdW-DF2": -2.34, "RPBE-D3": -2.09, "HSE06-D3": -3.36, "ωB97M-V": -2.93}, "agreement": "The 5 functionals agree on the sign. They span 1.27 eV, or 45% of r²SCAN+rVV10's value.", "log10_of_the_desorption_rate_per_s": {"about": "Only an estimate, which takes the binding energy for the barrier. Its prefactor of 1e16 per second is assumed, and could be off by two or three powers of ten. Each 0.1 eV of error in the energy is about another, and r²SCAN+rVV10 mostly binds too strongly, so the true rate is probably higher, and may lie outside the range. A reaction may come first.", "150 °C": {"r²SCAN+rVV10": -18, "range_over_the_functionals": [-24, -9]}, "300 °C": {"r²SCAN+rVV10": -9, "range_over_the_functionals": [-14, -2]}}, "in_r²SCAN+rVV10": {"geometry": {"about": "A bond here is a distance within 0.4 Å of the sum of two covalent radii, or 0.3 Å with H.", "binding": "Its Ti is bonded to 1 O of the surface; 1 of its Cl is bonded to 2 La of the surface; 2 of its Cl are each bonded to 1 La of the surface. Within the slab 1 La–O bond formed.", "bonds_to_the_surface": {"adsorbate Ti (which had bonds to 4 Cl) to surface O (which had bonds to 3 La)": {"ang": [1.73], "bond_index_ICOBI": [1.33]}, "adsorbate Cl (which had bonds to 1 Ti) to surface La (which had bonds to 6 O)": {"ang": [3.14, 3.16, 3.19, 3.25], "bond_index_ICOBI": [0.25, 0.25, 0.24, 0.2]}}, "height_of_its_lowest_Cl_over_the_outermost_O_ang": 1.91, "its_most_changed_bonds_free_and_adsorbed_ang": {"Ti–Cl": [[2.172, 2.482], [2.172, 2.298], [2.172, 2.286], [2.172, 2.261]]}, "largest_move_in_the_slab_but_for_H_ang": {"O": 0.82}, "shortest_distance_to_its_periodic_images_ang": 7.37}, "parts_of_the_energy_eV": {"straining_the_slab": 1.45, "straining_the_adsorbate": 2.64, "joining_the_two_in_those_shapes": -6.91}, "rVV10's_term_within_the_whole_eV": -0.52, "bader_charges_e": {"net_on_the_adsorbate's_atoms": -0.47, "at_its_closest_bonds_before_and_after": {"adsorbate Ti (which had bonds to 4 Cl)": [2.03, 2.1], "surface O (which had bonds to 3 La)": [-1.38, -1.17], "adsorbate Cl (which had bonds to 1 Ti)": [-0.51, -0.72], "surface La (which had bonds to 6 O)": [2.09, 2.09]}}, "dipole_of_the_free_adsorbate_debye": 0.0, "shift_of_the_vacuum_level_on_adsorption_eV": 0.98, "vibrations": {"about": "Harmonic and unscaled. The slab is fixed but for atoms bonded to the adsorbate (unless 6.5 or more times as heavy as their partner), so some modes are partly the slab's. The zero-point change is with all of it fixed. The adsorbed list has only modes with over 12% of their kinetic energy on the adsorbate, so it may lack the Ti–O stretching against the surface, in which mostly the slab's lighter atom moves. Modes against the surface are rough, and those under 100 cm⁻¹ aren't listed.", "free_per_cm": [505, 502, 502, 384, 133, 133, 133, 113, 113], "adsorbed_per_cm": [804, 450, 396, 363, 346, 313, 234, 212, 184, 180, 173, 167, 156, 148, 144, 127, 111, 102, 100], "change_of_zero_point_energy_on_adsorption_eV": 0.03}, "other_relaxed_structures": [{"binding": "Its Ti is bonded to 1 O of the surface; 4 of its Cl are each bonded to 1 La of the surface.", "closest_bonds": ["adsorbate Ti (which had bonds to 4 Cl) to surface O (which had bonds to 3 La), 1.73 Å", "adsorbate Cl (which had bonds to 1 Ti) to surface La (which had bonds to 6 O), 3.15 Å"], "energy_from_the_same_zero_eV": -2.79}], "structure": {"about": "In Å, from the slab's nearest atom, with z along the outward normal.", "cell_ang": [[11.786, 0.0, 0.0], [-5.893, 10.207, 0.0], [0.0, 0.0, 31.0]], "adsorbate": ["Ti -0.15 0.06 1.72", "Cl -0.95 -1.95 2.40", "Cl 0.23 2.27 2.20", "Cl 2.02 -0.56 2.14", "Cl -2.54 0.68 1.43"], "nearest_atoms_of_the_slab": ["O 0.00 0.00 0.00", "O -4.01 0.06 -1.22", "La -2.04 -1.16 -1.06", "La 2.07 -1.10 -0.97", "La -0.03 2.45 -0.97", "La -3.90 2.41 -0.95", "O 3.99 0.05 -0.43", "O -2.00 -3.36 -0.45", "O -1.98 3.55 -0.42", "O 1.99 3.47 -0.56", "O 1.94 -3.35 -0.48"]}}, "orbital_levels_from_the_vacuum_eV": {"about": "A thin slab's edges differ from a thick crystal's, and may be those of either face. An empty level within 1.2 eV of the vacuum is left out.", "r²SCAN+rVV10": {"clean_slab_over_the_whole_zone": {"highest_filled": -5.74, "lowest_empty": -1.34}, "free_adsorbate": {"highest_filled": -8.6, "lowest_empty": -4.53}, "clean_slab_on_the_mesh": {"highest_filled": -5.81, "lowest_empty": -1.34}, "with_the_adsorbate_on_the_mesh": {"highest_filled": -6.64, "lowest_empty": -4.43, "shares_of_those_on_the_adsorbate": [0.01, 0.97]}}, "HSE06": {"clean_slab_over_the_whole_zone": {"highest_filled": -6.36}, "free_adsorbate": {"highest_filled": -9.23, "lowest_empty": -4.11}, "clean_slab_on_the_mesh": {"highest_filled": -6.44}, "with_the_adsorbate_on_the_mesh": {"highest_filled": -7.27, "lowest_empty": -3.93, "shares_of_those_on_the_adsorbate": [0.01, 0.97]}}}, "runs_below": "They are those on the slab with its adsorbate, and any that ran out of memory. The references' had like inputs, and are left out with their warnings. The first steps were stopped after six on purpose, which the DFT code can call a failure.", "run_times": ["relaxations with a learned potential, and not DFT (95 atoms): 29 s on one shared H100.", "search for poses with the learned potential PET-MAD-S 1.6.0 and D3 (95 atoms): 679 s on 16 vCPUs (AMD EPYC).", "r²SCAN+rVV10 first steps from several poses in the DFT code, 3 runs (95 atoms): 124 to 284 s each on 8 vCPUs (AMD EPYC).", "r²SCAN+rVV10 relaxation, 4 runs (95 atoms): 77 to 148 s each on 8 vCPUs (AMD EPYC).", "r²SCAN+rVV10 forces at displaced structures, for vibrations, in the DFT code (95 atoms): 2,195 s on 8 vCPUs (AMD EPYC).", "r²SCAN+rVV10 single point, 2 runs (95 atoms): 162 to 309 s each on 8 vCPUs (AMD EPYC).", "rev-vdW-DF2 and RPBE single points (95 atoms): 52 s on 8 vCPUs (AMD EPYC).", "HSE06 single point (95 atoms): 13 s on one H200.", "ωB97M-V single point (95 atoms): 22 s on one H200."]}